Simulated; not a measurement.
{"formula": "AgBi(SO4)2", "space_group": "R-3", "property": "elastic stiffness", "method": {"name": "r²SCAN, from the stresses under strains of about 1% with the atoms relaxed, at 0 K", "program": "dft", "known_error": "In our tests of r²SCAN on semiconductors and insulators without moments, the bulk modulus was typically 6% from the measured one (167 crystals), and the shear modulus 4%, mostly too high (57)."}, "notes": ["The constants are the independent ones, in Voigt's notation, with x along a and y in the plane of a and b.", "The first three moduli are a polycrystal's, as Hill's means of Reuss's and Voigt's bounds, and they give the sound speeds and the Debye temperature. The hydrostatic bulk modulus is a single crystal's, in the limit of zero pressure. The minimum conductivity is Cahill's estimate of what vibrations alone would carry in the same solid fully disordered, at high temperature, and isn't the crystal's.", "An elastically stable crystal can still have unstable vibrations.", "The values leave out spin–orbit coupling.", "The remaining notes are on the crystal's structure and ground state.", "r²SCAN puts Cu's and Ag's filled d levels too high, so such a compound's gap is typically 0.8 to 1.5 eV too narrow, and can close.", "With spin–orbit coupling a gap in r²SCAN is usually too narrow, so it needn't be nearer the real one than the gap without."], "values": {"bulk_modulus_GPa": 45.6, "shear_modulus_GPa": 17.5, "young_modulus_GPa": 46.5, "poisson_ratio": 0.33, "elastically_stable": true, "elastic_constants_GPa": {"C11": 75.3, "C12": 50.8, "C13": 34.2, "C33": 46.5, "C44": 29.1, "C14": 1.6, "C15": -1.9}, "density_g_per_cm3": 5.42, "hydrostatic_bulk_modulus_GPa": 42.9, "bulk_modulus_bounds_GPa": [42.9, 48.4], "shear_modulus_bounds_GPa": [15.7, 19.3], "universal_anisotropy_index": 1.3, "bulk_over_shear_modulus": 2.61, "young_moduli_along_x_y_z_GPa": [36.5, 36.5, 27.9], "linear_compressibilities_along_x_y_z_per_TPa": [3.49, 3.49, 16.4], "longitudinal_sound_speed_km_per_s": 3.57, "transverse_sound_speed_km_per_s": 1.8, "mean_sound_speed_km_per_s": 2.01, "debye_temperature_K": 255, "minimum_lattice_thermal_conductivity_W_per_m_K": 0.72}, "structure": {"cell": {"a": 5.037, "c": 21.271}, "sites": [["Ag", "3a", 0, 0, 0], ["Bi", "3b", 0, 0, 0.5], ["S", "6c", 0, 0, 0.2568], ["O", "6c", 0, 0, 0.3247], ["O", "18f", 0.0277, 0.2907, 0.7684]], "relaxed_in": "r²SCAN", "starting_structure": "a calculated one from the Alexandria database"}, "ground_state": {"method": "r²SCAN", "program": "dft", "energy_above_hull_meV_per_atom": 32, "magnetic_order": "none"}, "run_times": {"this_property": ["r²SCAN relaxation in a fixed cell for the elastic constants, 5 runs (12 atoms, 196 k-points): from 6 s (1 step) to 22 s (5 steps) on 16 vCPUs (AMD EPYC), summing to 85 s."]}}